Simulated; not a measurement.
{"formula": "Rb2CdCl4", "space_group": "I4/mmm", "property": "point defect", "of": {"defect": "Rb vacancy"}, "method": {"name": "r²SCAN+rVV10 supercell at one k-point, searched from several starting structures in PBEsol, corrected for its size, and set against HSE06's band edges", "program": "VASP 6.6.1, with our DFT code for the band edges and the permittivity, and pydefect 0.10.1 for the correction"}, "notes": ["Charges from +1 to −1 were calculated, in a supercell of 56 atoms whose images lie 10.3 Å apart. There, at one mean-value k-point, away from Γ, VASP relaxed six defect structures with PBEsol, and then, with r²SCAN+rVV10, the best at each charge that the defect held. A relaxation stops, often at its first step in the second functional, once it is predicted to gain under 4 meV more in the first or 8 meV in the second, and that gain is counted. One that runs out of steps may have up to 50 meV left. The size correction (after Kumagai and Oba) uses a static permittivity of 5.1 to 11.2 by axis.", "The remaining notes are on the crystal's structure and ground state.", "The gap of a halide in r²SCAN+rVV10 is typically 25 to 35% too narrow, by our tests."], "caution": "Some of these results are doubtful; see the notes after them.", "structure": {"cell": {"a": 5.17, "c": 16.116}, "sites": [["Rb", "4e", 0, 0, 0.3605], ["Cd", "2a", 0, 0, 0], ["Cl", "4c", 0, 0.5, 0], ["Cl", "4e", 0, 0, 0.1613]], "relaxed_in": "r²SCAN+rVV10", "starting_structure": "a calculated one from the Materials Project"}, "values": {"stable_charges": null, "transition_levels": null, "formation_energy_with_fermi_level_at_valence_band_top_eV": null, "formation_energy_with_fermi_level_in_mid_gap_eV": null}, "ground_state": {"method": "r²SCAN+rVV10", "program": "our DFT code", "energy_above_hull_meV_per_atom": 16, "magnetic_order": "none"}, "notes_on_the_results": {"notes": ["The band edges are HSE06's, by our DFT code, 4.6 eV apart. Aligned by the mean electrostatic potential, HSE06's valence-band top lies 0.51 eV below r²SCAN+rVV10's, and its conduction-band bottom 0.25 eV above r²SCAN+rVV10's, whose gap is 3.82 eV with the supercell's settings. Unless it is said below, a deep level stays put while those edges move, so its depth changes by that edge's shift.", "The defect's levels aren't settled, since at a charge of +1 the whole cell rearranged. Started from the same rearrangement, the perfect supercell gains nothing that matters in PBEsol, so the rearrangement is the defect's own, and reaches too far for this cell.", "The study goes on without counting those runs of the defect, so none of the numbers below is settled. That leaves no calculated state at a charge of +1, though one there may be stable. It may lie far lower, so any formation energy below may be far too high, and any charge beyond those that were calculated is a guess. As the Fermi level rises through the gap, the defect's charge goes from 0 to −1. (0/−1) lies 1.23 eV above the valence-band top and 3.35 eV below the conduction-band bottom: its hole traps itself on a pair of Cl that were 3.67 Å apart. That comes from the closed shell's own orbital, counted from the band edge, which avoids the self-interaction that spreads such a carrier. This level moves with that edge, so HSE06's shift is no part of its depth.", "At a charge of −1, its 9 nearest Cl (at first 3.21 to 3.67 Å away) move by up to 0.3 Å outwards. At a charge of 0 the defect has the trapped hole. It is shared by two Cl, which close from 3.67 to 2.73 Å and hold 54% and 42% of its orbital.", "Formation energy, not settled: 0.62 eV with the Fermi level in mid-gap (1.68 eV at the valence-band top and −1.67 eV at the conduction-band bottom), under the conditions of growth that favour the defect most, with a chemical potential, counted from the element at 0 K, of −3.42 eV for Rb, in equilibrium with Cl₂ gas at 1000 K and 1 bar, solid Rb₄CdCl₆ from the Materials Project and solid RbCdCl₃ from the Materials Project. Under the conditions that favour it least, it costs 1.06 eV more. Where the energy is below zero, the defect would form until it had moved the Fermi level. These energies put the crystal 16 meV per atom above its competing phases of other formulas, which is within the functional's error, so it is taken as level with them, which narrows the chemical potentials' range or fixes them.", "At a charge of 0 the defect can capture an electron from the conduction-band bottom, which frees 3.35 eV. Its luminescence isn't settled, since its levels aren't, so these numbers are only for information. The atoms then move, by 10.6 amu^½ Å in mass-weighted distance, and give 1.85 eV to phonons, so the emission peaks at 1.50 eV. Of that relaxation, 0.40 eV is the correction for the cell's size, mostly for the ions' polarisation beyond it. The motion and its forces are only those within the cell. By the forces that set off that motion, the phonons' mean energy is 24 meV, and so the Huang–Rhys factor is 77. That makes the band 0.50 eV wide at half its height in the cold, and 0.75 eV at 300 K. The two states' parabolas cross 0.31 eV up, which is the classical barrier to capture without light. Any error in HSE06's gap passes into these energies.", "At a charge of +1 at least one starting structure didn't settle, or rearranged the whole cell, and is left out.", "These further numbers aren't settled. A state at a charge of +1 isn't counted, since the whole cell rearranged. If it is counted, then by r²SCAN+rVV10's own states, at +1, 0 and −1, without the trapped one, (+1/−1) lies 0.52 eV above the valence-band top.", "The remaining notes are on the crystal's structure and ground state.", "Learned potentials relaxed some other structures of this formula and put them higher, and DFT didn't calculate them, so one may still be lower."], "on_the_method": {"known_error": "This sort of defect wasn't checked systematically, but donors' levels deeper than 0.1 eV were 0.4 eV from measured ones on average, and anion vacancies' 0.6 eV; formation energies were 0.5 eV off for Schottky and Frenkel pairs, nearly all in halides, and a like calculation of neutral oxygen vacancies was 0.8 eV off."}}, "run_times": {"this_property": ["Our DFT code, r²SCAN single point, 2 runs (7 atoms): 6 s (75 k-points) and 11 s (200 k-points) on 4 vCPUs (AMD EPYC).", "Our DFT code, r²SCAN single point with band energies, 2 runs (7 atoms, 75 k-points): 8 s (bands at 14 k-points) and 11 s (bands at 50 k-points) on 4 vCPUs (AMD EPYC).", "Our DFT code, HSE06 single point with band energies (7 atoms, 32 k-points, bands at 2 k-points): 21 s on 16 vCPUs (AMD EPYC).", "Our DFT code, r²SCAN single point with band energies (7 atoms, 147 k-points, bands at 4 k-points): 11 s on 4 vCPUs (AMD EPYC).", "Our DFT code, r²SCAN DFPT Γ-point phonons, permittivity and Born charges with their ground state (7 atoms, 75 k-points, further k-points of its own for the field's response): 26 s on 16 vCPUs (AMD EPYC).", "pydefect, finite-size charge corrections, 16 runs: 2 to 3 s each on 4 vCPUs (AMD EPYC), summing to 36 s.", "Its runs, timed or not, include those on the perfect crystal, and any on an element, but not those behind its hull of competing phases."]}}